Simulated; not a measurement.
{"formula": "Ba2MgHfSe5", "space_group": "Cmc2_1", "property": "surface energy and band edges", "of": {"face": "(0 0 1)", "terminations": ["half a plane of Ba, with Se at 0.44 Å beneath it as cut", "half a plane of Ba, with Se at 1.27 Å beneath it as cut"]}, "method": {"name": "r²SCAN+rVV10 on a slab", "program": "dft"}, "notes": ["The cut leaves half of one plane on each side, and a face that ends in a whole plane can have very different values.", "The cut breaks 18.3 Ba–Se (3.18 to 3.70 Å) bonds per nm², for the two new faces together.", "The slab's two sides differ, so its energy and stress are their means, and any pair of numbers is in the order of the terminations.", "The slab is bare and stoichiometric. A learned potential (PET-OMat) chose its cut.", "The values leave out spin–orbit coupling.", "The remaining notes are on the crystal's structure and ground state.", "The gap in r²SCAN+rVV10 is typically 20 to 30% too narrow, by our tests.", "With spin–orbit coupling a gap in r²SCAN+rVV10 is usually too narrow, so it needn't be nearer the real one than the gap without."], "caution": "Some of these results are doubtful; see the notes after them.", "structure": {"cell": {"a": 4.162, "b": 18.431, "c": 13.273}, "sites": [["Ba", "4a", 0, 0.1082, 0], ["Ba", "4a", 0, 0.1298, 0.3763], ["Mg", "4a", 0, 0.443, 0.2364], ["Hf", "4a", 0, 0.2113, 0.6659], ["Se", "4a", 0, 0.0653, 0.629], ["Se", "4a", 0, 0.2828, 0.0333], ["Se", "4a", 0, 0.3051, 0.3032], ["Se", "4a", 0, 0.3513, 0.6833], ["Se", "4a", 0, 0.4979, 0.9041]], "relaxed_in": "r²SCAN+rVV10", "starting_structure": "a calculated one from the Alexandria database", "slab": {"atoms": 72, "thickness_A": 26.5, "surface_cell": {"a": 8.32, "b": 9.45, "gamma": 77.3}}}, "values": {"mean_surface_energy_J_per_m2": null, "ionisation_energy_eV": null, "electron_affinity_eV": null}, "ground_state": {"method": "r²SCAN+rVV10", "program": "dft", "energy_above_hull_meV_per_atom": 45, "magnetic_order": "none"}, "notes_on_the_results": {"notes": ["As cut, the slab seems to have an electric field inside, from a polar cut or from charge that passes between its sides, and it wasn't relaxed. Another termination of this face needn't have one. Such a field tilts a slab's levels, and makes its energy depend on its thickness. So its figures are unreliable, and none is given as a value.", "The remaining notes are on the crystal's structure and ground state.", "The ground state's band edges weren't searched for again with spin–orbit coupling, so its gap with that may be too wide."], "on_the_method": {"known_error": "None applies, since it gives no value."}}, "run_times": {"this_property": ["The learned potential PET-OMat, first guess at the structure, which DFT may not use (18 atoms): 9 s on 4 vCPUs (Intel Xeon).", "The learned potential PET-OMat, screening and relaxations of candidate slabs, 4 runs (at most 128 atoms): from 55 s (1 face) to 4.6 min (14 faces) on 16 vCPUs (Intel Xeon), summing to 7.9 min.", "r²SCAN+rVV10 single point, 25 runs: from 19 s (36 atoms, 10 k-points, cell with vacuum) to 13 min (108 atoms, 20 k-points, cell with vacuum) on 16 vCPUs, summing to 85 min.", "r²SCAN+rVV10 single point, 2 runs (18 atoms): 26 s (30 k-points) and 41 s (32 k-points) on 4 vCPUs.", "r²SCAN+rVV10 relaxation in a fixed cell, 9 runs (cell with vacuum): from 41 s (36 atoms, 8 k-points, 7 steps) to 13 min (144 atoms, 4 k-points, 9 steps) on 16 vCPUs, summing to 38 min.", "r²SCAN+rVV10 single point with band energies, 4 runs (cell with vacuum): from 2.8 min (54 atoms, 21 k-points, bands at 21 k-points) to 22 min (144 atoms, 6 k-points, bands at 9 k-points) on 16 vCPUs (Intel Xeon), summing to 42 min.", "r²SCAN+rVV10 single point with band energies, 2 runs (18 atoms, bands at 1 k-point): 23 s (20 k-points) and 36 s (40 k-points) on 4 vCPUs (Intel Xeon).", "HSE06 single point (18 atoms, 40 k-points): 58 s on 32 vCPUs (Intel Xeon).", "HSE06 single point, 2 runs (cell with vacuum): 5.6 min (36 atoms, 10 k-points) and 7.7 min (90 atoms, 2 k-points) on 16 vCPUs (Intel Xeon).", "Together these used 50 vCPU-hours.", "These runs were for 8 cuts of its faces together."]}}